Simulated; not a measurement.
{"formula": "Zr6C4As", "space_group": "Cmcm", "property": "optical response and colour of a metal", "method": {"name": "r²SCAN", "program": "dft", "known_error": "In our tests on 21 metals, its reflectance near 633 nm missed the measured one by 4 percentage points in the median, but by 19 to 28 in copper, TiN and AuAl₂, and in an earlier test by 38 in VN."}, "notes": ["The spectrum is that of independent particles, without local fields or spin–orbit coupling. The free electrons' damping isn't calculated, but taken as 0.1 eV. The transitions between bands are smeared by 0.1 eV, and their lifetimes, which would smooth peaks and dips, are left out.", "A reflectance is a flat surface's at normal incidence, and the colour is that of its mirror reflection in daylight. They and ε are means over polarisations. The film is free-standing and has that mean ε, and the sunlight is AM1.5G. The sphere is far smaller than the wavelength, and a value for a range is a mean over photon energy.", "The lowest plasmon is taken as the first energy at which ε₁ rises through zero with an ε₂ under 2, or under 5 if that zero is sharp. The strongest peak of energy loss can lie far higher. Over 8 eV ε₁ often grazes zero, so the plasmon can be many eV wide, and another zero could have counted. Its energy hasn't been tested against measurement."], "structure": {"cell": {"a": 3.425, "b": 11.143, "c": 17.459}, "sites": [["Zr", "4a", 0, 0, 0], ["Zr", "4c", 0, 0.1532, 0.25], ["Zr", "8f", 0, 0.2747, 0.5777], ["Zr", "8f", 0, 0.462, 0.1511], ["C", "8f", 0, 0.0898, 0.1238], ["C", "8f", 0, 0.3609, 0.0401], ["As", "4c", 0, 0.8377, 0.25]], "relaxed_in": "r²SCAN", "starting_structure": "a guess, made by putting other elements into another crystal's structure, and relaxing or resizing it with learned potentials"}, "values": {"unscreened_plasma_energy_of_free_electrons_eV": 2.54, "least_unscreened_plasma_energy_over_polarisations_eV": 1.53, "polarisation_of_plasmon_and_onset": "along b", "lowest_plasmon_eV": 19.09, "interband_onset_eV": null, "reflectance_percent": {"450 nm": 43, "550 nm": 43, "633 nm": 44, "650 nm": 45}, "permittivity_at_633_nm": {"ε1": 5.3, "ε2": 15}, "interband_ε2": {"0.5 eV": 43, "0.75 eV": 35, "1 eV": 28, "1.25 eV": 22, "1.5 eV": 18, "2 eV": 15, "3 eV": 13, "5 eV": 9.4}, "colour_CIELAB": {"L*": 72, "a*": 0, "b*": 0, "C*": 1}, "sunlight_absorbed_by_an_opaque_piece_percent": 51, "daylight_through_a_10_nm_film_percent": 30, "width_of_hyperbolic_range_eV": 0.0, "absorption_of_a_small_sphere_in_water_um2_per_um3": {"400 to 700 nm": 14, "700 to 1350 nm": 6.2}, "mean_interband_ε2_from_800_to_2500_nm": 28}, "ground_state": {"method": "r²SCAN", "program": "dft", "energy_above_hull_meV_per_atom": 0, "magnetic_order": "none"}, "notes_on_the_results": {"notes": ["The free electrons' plasma energy is 2.54 eV (2.9 along a, 2.9 along b and 1.5 along c). The plasmon is given for light polarised along b, where the crystal conducts best. That polarisation's ε₁ first rises through zero at 0.63 eV, but with an ε₂ of 41 that is too damped to count as a plasmon. The lowest zero that is sharp, or has little loss, is the plasmon at 19.09 eV.", "For light polarised along b, the ε₂ of the transitions between bands is already over 1 at 0.3 eV, the lowest energy that is looked at, so no onset is given. A clear window, in which it stays under 1 just above the plasmon, is looked for only where the plasmon lies under 5 eV.", "At 633 nm, depending on the polarisation, it reflects 46% along a, 44% along b and 43% along c, a contrast of 3 points.", "The absorption of a small sphere of it in water has no strong, clear peak between 0.5 and 5 eV, but rises to 44 μm² per μm³ by 5 eV. The sphere's plasmon needs ε₁ near −3.5 and a small ε₂.", "From 6.54 eV to 7.26 eV, ε₁ is negative for one polarisation and positive for another, and that is the widest of several such stretches. But to count as hyperbolic it has to be larger in size than ε₂ in both, and no such range is 0.05 eV wide. Within that stretch it comes nearest at 7.04 eV, where ε is 0.78 + 8.0i along a, −0.80 + 7.6i along b and −0.27 + 8.4i along c."]}, "run_times": {"this_property": ["r²SCAN single point with independent-particle optics (22 atoms, 216 k-points, 108-point k-mesh for the optics, 265 bands, k·p interpolation between the k-points): 1.7 min on 16 vCPUs (AMD EPYC)."]}}